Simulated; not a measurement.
{"material": "amorphous SrTiO₃", "defect": "holes trapped by the film itself, singly and as a closed-shell pair", "method": "These results are calculated by density functional theory, in the hybrid HSE06 unless a key names another functional. The film is modelled by 6 periodic cells, with no surface, which were chosen from 8 for a low energy and a wide gap. First the learned potential PET-MAD-S 1.6 quenched them from the melt at about 60 K/ps, with springs to keep hot anions from pairing. r²SCAN then aged each by keeping whichever of over 100 local disturbances lowered it, and r²SCAN+rVV10 relaxed it to zero stress. Plain r²SCAN then relaxed its atoms once more. Each site is one cell, with the deepest trap that was found in it at each charge. A pair can lie elsewhere than a single carrier, or switch several bonds, so U needn't be one trap's. Our plane-wave PAW DFT code relaxed each charge at fixed volume and spin, first in r²SCAN (500 eV) from distorted starts and from the neighbouring charges' structures, and then in HSE06 (450 eV) from the best of those, at Γ. Spin–orbit coupling and zero-point motion are left out. Charged cells have Kumagai and Oba's correction, and vertical levels that of Gake et al., both in our own code, with the film's dielectric constants from perturbation theory in r²SCAN, at Γ in one to three of its cells.", "known_error": "In our tests, mostly on vacancies, H and main-group guests in oxides and nitrides, a site's thermodynamic level in HSE06 moved by 0.05 eV in VASP at the same structures (root mean square), by 0.2 in a cell four times as large, and by 0.2 with 60% more starts, which moved a mean of six sites by 0.1. Most hardly moved, and a few by 1 eV or more. Those starts moved HSE06's vertical levels by 0.4 eV, and formation energies in both HSE06 and r²SCAN by 0.2, apart from two sites in Si₃N₄. Where we compared them, HSE06's gaps of such cells lay from about 1.5 eV under measured ones (SiO₂ and AlN) to about 1 over (Nb₂O₅), so whether a level near an edge is in a real film's gap isn't settled.", "check_against_measurements": "In HSE06, eleven vertical levels in amorphous oxides were 0.9 eV from measured absorption, photoemission and detrapping energies (root mean square), which misses our bar of 0.6, though an absorption also has the attraction that these leave out. The error in a change was 1.2 eV, against 2.1 for predicting none. HSE06's thermodynamic levels in two silicate glasses failed against redox potentials in melts: under 80% of pairs were in order, and changes were worse than predicting none. A melt compensates each charge and these cells don't, and the errors follow the defect's charge, by about 1 eV for each unit.", "definitions": "A level is the Fermi level at which two relaxed charges are equal in energy, whatever barrier lies between them. A vertical level keeps the atoms of its first charge, and has no attraction between electron and hole. Each method's edges are its own highest filled and lowest empty levels of the same cell with nothing added. They can be tail states, and they and the film's own traps can lie on the miscoordinated atoms that a fast quench leaves. U is the level at which a charge gains an electron less that at which it loses one. A carrier counts as spread if under about half of it lies in a sphere of 15 atoms' volume. So small a cell can't hold a shallow, hydrogen-like state. A state with no unpaired electron is spin-restricted. Each method has its own state of each charge, which is the lowest that it found, except that one with a spread carrier has to be 0.7 eV lower to count. Charges that weren't tried can be lower, as the film itself can trap further carriers. A bond is any contact within 0.45 Å of the covalent radii's sum that no third atom bridges at over 80°. An atom's spin or share is that in its Voronoi cell.", "charges_tried": ["+2", "+1", "0"], "site": "4 of 6", "the_host_cells_atoms_by_number_of_bonds_in_r2scan": {"O": {"2": 1, "3": 5, "4": 33, "5": 22, "6": 2}, "Sr": {"6": 5, "7": 6, "8": 7, "9": 2, "11": 1}, "Ti": {"5": 8, "6": 13}}, "structure_before_relaxing_made_from_the_r2scan_host": {"lattice_angstrom": [[11.623, 0.086, 0.203], [0.08, 11.155, -0.234], [0.199, -0.234, 11.164]], "positions_angstrom": {"O1": [11.11, 8.14, 3.81], "O2": [3.4, 0.65, 3.55], "O3": [3.21, 3.46, 8.65], "O4": [3.97, 2.57, 1.75], "O5": [3.68, 6.94, 3.27], "O6": [11.49, 10.85, 5.06], "O7": [1.55, 6.43, 5.13], "O8": [6.95, 2.61, 6.33], "O9": [7.47, 6.14, 0.04], "O10": [7.49, 2.05, 10.64], "O11": [10.13, 10.28, 2.56], "O12": [7.24, 10.14, 2.81], "O13": [3.81, 10.5, 0.5], "O14": [6.5, 9.75, 10.36], "O15": [1.1, 6.54, 2.18], "O16": [7.29, 4.49, 8.95], "O17": [10.37, 5.46, 4.07], "O18": [10.84, 2.61, 5.48], "O19": [9.62, 5.87, 9.47], "O20": [6.92, 5.01, 4.86], "O21": [10.44, 7.16, 7.26], "O22": [8.85, 0.82, 4.83], "O23": [1.67, 3.46, 6.58], "O24": [8.97, 4.5, 6.59], "O25": [1.11, 10.82, 2.01], "O26": [4.11, 9.79, 8.97], "O27": [4.5, 1.27, 10.24], "O28": [3.69, 7.41, 7.59], "O29": [6.47, 0.23, 7.85], "O30": [5.44, 8.29, 1.17], "O31": [1.37, 2.44, 2.83], "O32": [5.07, 9.1, 5.41], "O33": [5.28, 3.84, 10.75], "O34": [1.53, -1.08, 10.09], "O35": [9.07, 6.86, 1.97], "O36": [2.56, 4.17, 11.43], "O37": [2.23, 0.94, 8.79], "O38": [6.06, 7.23, 9.67], "O39": [6.73, 4.07, 1.74], "O40": [2.04, 1.56, 0.28], "O41": [11.88, 12.34, 7.32], "O42": [1.95, 9.81, 7.21], "O43": [1.0, 7.49, 8.68], "O44": [10.41, 7.88, -0.2], "O45": [7.34, 1.69, 2.69], "O46": [6.11, 0.27, 5.12], "O47": [1.86, 9.1, 3.93], "O48": [3.98, 2.0, 6.27], "O49": [5.12, 4.59, 7.12], "O50": [0.36, 3.55, 9.21], "O51": [10.92, 9.75, 8.68], "O52": [8.57, 8.22, 9.12], "O53": [8.54, 11.24, 0.61], "O54": [9.89, 2.08, 2.1], "O55": [6.88, 7.75, 4.09], "O56": [3.34, 7.62, 10.31], "O57": [10.95, 5.43, 1.13], "O58": [10.36, 1.29, 10.52], "O59": [9.04, 1.12, 7.44], "O60": [7.16, 6.52, 7.28], "O61": [9.22, 3.81, 11.27], "O62": [7.91, 9.56, 5.97], "O63": [3.8, 4.24, 4.76], "Sr64": [2.61, 4.55, 2.73], "Sr65": [7.93, 8.8, 0.78], "Sr66": [4.36, 5.59, 9.25], "Sr67": [5.87, 0.79, 0.88], "Sr68": [6.24, 6.29, 2.4], "Sr69": [6.28, 8.84, 7.84], "Sr70": [0.44, 8.44, 6.09], "Sr71": [8.75, 7.08, 5.44], "Sr72": [4.78, 6.62, 5.5], "Sr73": [5.73, 2.47, 8.61], "Sr74": [0.3, 2.85, 11.68], "Sr75": [4.07, -0.26, 6.91], "Sr76": [9.58, 3.28, 8.81], "Sr77": [4.07, 9.48, 2.87], "Sr78": [11.09, 10.5, 0.31], "Sr79": [11.42, 5.0, 6.3], "Sr80": [5.34, 2.36, 4.06], "Sr81": [8.9, 3.42, 4.0], "Sr82": [13.21, 1.59, 5.3], "Sr83": [8.6, 10.82, 9.1], "Sr84": [1.09, 6.52, -0.32], "Ti85": [5.09, 8.64, 10.75], "Ti86": [7.66, 6.33, 9.13], "Ti87": [6.98, 4.16, 0.04], "Ti88": [10.41, 7.78, 8.99], "Ti89": [8.44, 0.3, 2.99], "Ti90": [7.17, 4.59, 6.58], "Ti91": [0.86, 10.81, 8.22], "Ti92": [10.32, 1.08, 6.12], "Ti93": [1.6, 2.68, 8.3], "Ti94": [11.67, 9.97, 3.46], "Ti95": [2.65, 8.35, 8.69], "Ti96": [6.72, 9.48, 4.64], "Ti97": [7.35, 0.8, 6.34], "Ti98": [3.55, 3.05, 0.04], "Ti99": [3.61, 3.7, 6.47], "Ti100": [8.92, 1.93, 0.59], "Ti101": [10.75, 6.55, 2.76], "Ti102": [1.93, 7.31, 3.64], "Ti103": [9.43, 5.97, 0.23], "Ti104": [2.33, 1.12, 2.14], "Ti105": [3.28, 11.07, 10.12]}}, "gap_in_hse06_ev": 4.8, "gap_in_r2scan_ev": 3.43, "levels": [{"charges": "+2/+1", "above_valence_edge_in_hse06_ev": 1.8, "below_conduction_edge_in_hse06_ev": 2.99, "above_valence_edge_in_r2scan_ev": 0.94}, {"charges": "+1/0", "above_valence_edge_in_hse06_ev": 1.12, "below_conduction_edge_in_hse06_ev": 3.68, "above_valence_edge_in_r2scan_ev": 0.49}, {"charges": "+2/0", "above_valence_edge_in_hse06_ev": 1.46, "below_conduction_edge_in_hse06_ev": 3.34, "above_valence_edge_in_r2scan_ev": 0.72}], "vertical_levels": [{"from_charge": "+1", "to_charge": "0", "above_valence_edge_in_hse06_ev": 3.0, "below_conduction_edge_in_hse06_ev": 1.8}], "u_by_charge_in_hse06_ev": {"+1": -0.69}, "states_in_hse06": [{"charge": "+2", "unpaired_electrons": 0, "carriers": "bound", "lowest_of_the_charges_tried_at_fermi_levels": "below 1.46 eV", "correction_included_in_hse06_ev": 0.39, "new_bonds_between_anions": ["O12–O45 at 1.45 Å"], "trapped_pairs": [{"what": "two holes, in a new bond", "mainly_on": [{"atom": "O12", "bonds": "O at 1.45, Ti at 2.05, Ti at 2.23, Sr at 2.62 Å"}, {"atom": "O45", "bonds": "O at 1.45, Ti at 1.97, Sr at 2.42, Sr at 2.51 Å"}]}], "unpaired_electrons_tried_in_either_method": [0], "starts": {"HSE06": 2, "r²SCAN": 21}, "largest_force_ev_per_angstrom": 0.047, "relaxed_positions_of_atoms_that_moved_over_0.15_angstrom": {"O12": [7.09, 10.7, 2.73], "O20": [6.89, 5.33, 4.9], "O32": [5.21, 8.96, 5.35], "O39": [6.86, 3.94, 1.85], "O45": [6.93, 0.99, 2.84], "O54": [9.54, 2.06, 2.23], "O55": [7.26, 8.28, 3.55], "Sr65": [7.91, 8.87, 1.05], "Sr67": [5.87, 0.75, 0.68], "Sr68": [6.34, 6.31, 2.54], "Sr72": [4.46, 6.58, 5.57], "Sr78": [11.09, 10.32, 0.21], "Sr80": [5.16, 2.25, 4.09], "Sr81": [8.85, 3.58, 4.18], "Ti89": [8.83, 0.49, 2.94], "Ti90": [7.13, 4.75, 6.61], "Ti96": [6.75, 9.63, 4.65], "Ti100": [8.93, 1.95, 0.41]}}, {"charge": "+1", "unpaired_electrons": 1, "carriers": "bound", "correction_included_in_hse06_ev": 0.09, "atoms_with_most_spin": [{"atom": "O45", "spin": 0.7, "bonds": "Ti at 1.96, Sr at 2.46, Sr at 2.47, Sr at 2.85 Å"}, {"atom": "O12", "spin": 0.28, "bonds": "Ti at 1.90, Ti at 2.07, Sr at 2.48, Sr at 2.83 Å"}], "other_minima": [{"uncorrected_energy_over_this_in_hse06_ev": 0.14, "unpaired_electrons": 1}, {"uncorrected_energy_over_this_in_hse06_ev": 0.2, "unpaired_electrons": 1}, {"uncorrected_energy_over_this_in_hse06_ev": 0.46, "unpaired_electrons": 1}], "unpaired_electrons_tried_in_either_method": [1], "starts": {"HSE06": 6, "r²SCAN": 9}, "largest_force_ev_per_angstrom": 0.031, "relaxed_positions_of_atoms_that_moved_over_0.15_angstrom": {"O12": [7.2, 10.57, 2.77], "O20": [6.85, 5.25, 4.89], "O32": [5.19, 8.98, 5.23], "O37": [2.12, 0.99, 8.89], "O39": [6.88, 4.07, 1.81], "O45": [7.13, 1.64, 2.76], "O54": [9.64, 2.03, 2.19], "O55": [7.28, 8.1, 3.63], "Sr65": [7.9, 8.85, 1.12], "Sr72": [4.5, 6.57, 5.56], "Sr78": [11.09, 10.36, 0.24], "Sr80": [5.17, 2.26, 4.12], "Sr81": [8.81, 3.52, 4.11], "Ti89": [8.69, 0.47, 2.96], "Ti96": [6.8, 9.59, 4.55]}}, {"charge": "0", "unpaired_electrons": 0, "lowest_of_the_charges_tried_at_fermi_levels": "above 1.46 eV", "unpaired_electrons_tried_in_either_method": [0], "starts": {"HSE06": 2, "r²SCAN": 4}, "largest_force_ev_per_angstrom": 0.011}]}